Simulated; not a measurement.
{"series": "A molecule breaks one of a surface atom's bonds (the proton's relay: none; the surface: Si(100)-(2×1), with one I on each dimer atom; the site: 1; the bond: to *SiI (a dimer bond); the atom's end groups: I; the atom's bonds to the solid: 3)", "what_changes": "the etchant", "about": "These values are gathered from the members' own records, and the series may have further members that aren't given here. A pair of members is compared in the methods that have both. The methods disagree on it if two put it in opposite orders, each by more than any stated margin, and it's otherwise too close to tell if one is within that margin. Signs are counted likewise. A percentage is null where the mean size is within the margin. Agreement between methods doesn't show that they're right.", "quantities": [{"quantity": "the barrier from the lowest earlier minimum on the surface to the saddle, in eV", "methods_and_checks": [{"for": ["Br₂", "Cl₂", "F₂", "HCl", "HF"], "about": "Plane-wave PAW DFT on slabs in VASP 6.6.1, with no zero-point terms. A learned potential proposed the structures, r²SCAN+rVV10 converged them, and any other method is a single point on those. Where 17 saddles from the same search were set against experiments, mostly for small molecules on silicon and metals, r²SCAN+rVV10's energy from the gas was off by 0.38 eV on average (70% of their mean size), and too low in 16. Against seven measured activation energies of eliminations from silanes, halodisilanes and germanes in the gas, r²SCAN+rVV10 with zero-point terms was off by 0.18 eV on average (8%), and missed our mark on the changes between like reactions (0.28 eV off, or about 100% of their mean size). On those molecules ωB97M-V (7%) and CCSD(T) (5%) met our marks. The highest step of one atom's removal didn't predict the measured activation energies of eight whole etches of Si and SiO₂, and missed our mark. Three of those, all by halogens or their atoms, had a stage for which no path to a stable product was found, and the other five were off by 0.8 eV on average (about 80%). These checks, and any counts of repeated searches, are from calculations in our DFT code, another code. The quickest 26 of 28 steps that were searched afresh in both codes had the same sort of outcome, though in one a search found only a part of the path. Their r²SCAN+rVV10 barriers and other energies differed by a mean 0.018 eV (under 2%), and by at most 0.05 eV but for two reaction energies (0.13 and 0.28 eV), whose searches probably found different products. The other 2 weren't compared. RPBE has no dispersion term, so can put a state that dispersion binds, as it does a large adsorbed molecule, far too high. The methods' agreement is therefore also counted without it."}, {"for": ["H₂O"], "about": "Plane-wave PAW DFT on slabs in VASP 6.6.1, with no zero-point terms. A learned potential proposed the structures, r²SCAN+rVV10 converged them, and any other method is a single point on those. Where 17 saddles from the same search were set against experiments, mostly for small molecules on silicon and metals, r²SCAN+rVV10's energy from the gas was off by 0.38 eV on average (70% of their mean size), and too low in 16. Against seven measured activation energies of eliminations from silanes, halodisilanes and germanes in the gas, r²SCAN+rVV10 with zero-point terms was off by 0.18 eV on average (8%), and missed our mark on the changes between like reactions (0.28 eV off, or about 100% of their mean size). On those molecules ωB97M-V (7%) and CCSD(T) (5%) met our marks. The highest step of one atom's removal didn't predict the measured activation energies of eight whole etches of Si and SiO₂, and missed our mark. Three of those, all by halogens or their atoms, had a stage for which no path to a stable product was found, and the other five were off by 0.8 eV on average (about 80%). These checks, and any counts of repeated searches, are from calculations in our DFT code, another code. The quickest 26 of 28 steps that were searched afresh in both codes had the same sort of outcome, though in one a search found only a part of the path. Their r²SCAN+rVV10 barriers and other energies differed by a mean 0.018 eV (under 2%), and by at most 0.05 eV but for two reaction energies (0.13 and 0.28 eV), whose searches probably found different products. The other 2 weren't compared. RPBE has no dispersion term, so can put a state that dispersion binds, as it does a large adsorbed molecule, far too high. The methods' agreement is therefore also counted without it. A value “on a cluster” is a hybrid's on the slab, corrected to the named method on a cluster that is cut from it, and so isn't independent of that hybrid's."}], "members": [{"member": "Br₂", "note": "The etchant first binds elsewhere (I80–Br81), so the path includes its moves there and back. Its layer is crowded, and the value includes that strain or its relief. In its product one of the etchant's halogens bridges two atoms."}, {"member": "Cl₂", "note": "The etchant first binds elsewhere (I74–Cl82), so the path includes its moves there and back. Its layer is crowded, and the value includes that strain or its relief."}, {"member": "F₂", "note": "No path was found. A search for the etchant's first reaction there has a record of its own. Its layer is crowded, and the value includes that strain or its relief. In its product one of the etchant's halogens bridges two atoms."}, {"member": "HCl", "note": "Its own record lists a doubt. Its layer is crowded, and the value includes that strain or its relief.", "r²SCAN+rVV10": 2.63, "HSE06-D3(BJ)": 2.64, "rev-vdW-DF2": 2.31, "RPBE": 3.2}, {"member": "HF", "note": "Its own record lists a doubt. Its layer is crowded, and the value includes that strain or its relief. The path's start lies 0.64 eV above the adsorbed complex. No path up to it was converged, so a higher saddle may lie there. ", "r²SCAN+rVV10": 2.11, "HSE06-D3(BJ)": 2.37, "rev-vdW-DF2": 1.93, "RPBE": 2.44}, {"member": "H₂O", "note": "Its own record lists a doubt. Its layer is crowded, and the value includes that strain or its relief.", "r²SCAN+rVV10": 2.34, "HSE06-D3(BJ)": 2.38, "rev-vdW-DF2": 2.17, "RPBE": 2.79, "ωB97M-V on a cluster": 2.42}], "agreement": {"margin": 0.03, "all methods but RPBE and ωB97M-V on a cluster": {"on_each_member's_sign": {"agree": 3, "disagree": 0}, "on_each_pair's_order": {"agree": 2, "disagree": 0, "too_close_to_tell": 1}}, "all methods": {"on_each_member's_sign": {"agree": 3, "disagree": 0}, "on_each_pair's_order": {"agree": 2, "disagree": 0, "too_close_to_tell": 1}}, "HSE06-D3(BJ) against r²SCAN+rVV10": {"on_each_member's_sign": {"agree": 3, "disagree": 0}, "on_each_pair's_order": {"agree": 2, "disagree": 0, "too_close_to_tell": 1}, "mean_difference": 0.103, "mean_absolute_difference_as_percent_of_the_mean_size": 4.4, "mean_absolute_difference_in_changes_between_members_as_percent_of_their_mean_size": 48.1}, "rev-vdW-DF2 against r²SCAN+rVV10": {"on_each_member's_sign": {"agree": 3, "disagree": 0}, "on_each_pair's_order": {"agree": 3, "disagree": 0}, "mean_difference": -0.223, "mean_absolute_difference_as_percent_of_the_mean_size": 9.5, "mean_absolute_difference_in_changes_between_members_as_percent_of_their_mean_size": 28.8}, "RPBE against r²SCAN+rVV10": {"on_each_member's_sign": {"agree": 3, "disagree": 0}, "on_each_pair's_order": {"agree": 3, "disagree": 0}, "mean_difference": 0.45, "mean_absolute_difference_as_percent_of_the_mean_size": 19.1, "mean_absolute_difference_in_changes_between_members_as_percent_of_their_mean_size": 46.2}}}, {"quantity": "the largest rise on the whole way from the reactants to the products, any desorption included, in eV", "methods_and_checks": [{"for": ["Br₂", "Cl₂", "F₂", "HCl", "HF"], "about": "Plane-wave PAW DFT on slabs in VASP 6.6.1, with no zero-point terms. A learned potential proposed the structures, r²SCAN+rVV10 converged them, and any other method is a single point on those. Where 17 saddles from the same search were set against experiments, mostly for small molecules on silicon and metals, r²SCAN+rVV10's energy from the gas was off by 0.38 eV on average (70% of their mean size), and too low in 16. Against seven measured activation energies of eliminations from silanes, halodisilanes and germanes in the gas, r²SCAN+rVV10 with zero-point terms was off by 0.18 eV on average (8%), and missed our mark on the changes between like reactions (0.28 eV off, or about 100% of their mean size). On those molecules ωB97M-V (7%) and CCSD(T) (5%) met our marks. The highest step of one atom's removal didn't predict the measured activation energies of eight whole etches of Si and SiO₂, and missed our mark. Three of those, all by halogens or their atoms, had a stage for which no path to a stable product was found, and the other five were off by 0.8 eV on average (about 80%). These checks, and any counts of repeated searches, are from calculations in our DFT code, another code. The quickest 26 of 28 steps that were searched afresh in both codes had the same sort of outcome, though in one a search found only a part of the path. Their r²SCAN+rVV10 barriers and other energies differed by a mean 0.018 eV (under 2%), and by at most 0.05 eV but for two reaction energies (0.13 and 0.28 eV), whose searches probably found different products. The other 2 weren't compared. RPBE has no dispersion term, so can put a state that dispersion binds, as it does a large adsorbed molecule, far too high. The methods' agreement is therefore also counted without it."}, {"for": ["H₂O"], "about": "Plane-wave PAW DFT on slabs in VASP 6.6.1, with no zero-point terms. A learned potential proposed the structures, r²SCAN+rVV10 converged them, and any other method is a single point on those. Where 17 saddles from the same search were set against experiments, mostly for small molecules on silicon and metals, r²SCAN+rVV10's energy from the gas was off by 0.38 eV on average (70% of their mean size), and too low in 16. Against seven measured activation energies of eliminations from silanes, halodisilanes and germanes in the gas, r²SCAN+rVV10 with zero-point terms was off by 0.18 eV on average (8%), and missed our mark on the changes between like reactions (0.28 eV off, or about 100% of their mean size). On those molecules ωB97M-V (7%) and CCSD(T) (5%) met our marks. The highest step of one atom's removal didn't predict the measured activation energies of eight whole etches of Si and SiO₂, and missed our mark. Three of those, all by halogens or their atoms, had a stage for which no path to a stable product was found, and the other five were off by 0.8 eV on average (about 80%). These checks, and any counts of repeated searches, are from calculations in our DFT code, another code. The quickest 26 of 28 steps that were searched afresh in both codes had the same sort of outcome, though in one a search found only a part of the path. Their r²SCAN+rVV10 barriers and other energies differed by a mean 0.018 eV (under 2%), and by at most 0.05 eV but for two reaction energies (0.13 and 0.28 eV), whose searches probably found different products. The other 2 weren't compared. RPBE has no dispersion term, so can put a state that dispersion binds, as it does a large adsorbed molecule, far too high. The methods' agreement is therefore also counted without it. A value “on a cluster” is a hybrid's on the slab, corrected to the named method on a cluster that is cut from it, and so isn't independent of that hybrid's."}], "members": [{"member": "Br₂", "note": "The etchant first binds elsewhere (I80–Br81), so the path includes its moves there and back. Its layer is crowded, and the value includes that strain or its relief. In its product one of the etchant's halogens bridges two atoms."}, {"member": "Cl₂", "note": "The etchant first binds elsewhere (I74–Cl82), so the path includes its moves there and back. Its layer is crowded, and the value includes that strain or its relief."}, {"member": "F₂", "note": "No path was found. A search for the etchant's first reaction there has a record of its own. Its layer is crowded, and the value includes that strain or its relief. In its product one of the etchant's halogens bridges two atoms."}, {"member": "HCl", "note": "Its own record lists a doubt. Its layer is crowded, and the value includes that strain or its relief.", "r²SCAN+rVV10": 2.63, "HSE06-D3(BJ)": 2.64, "rev-vdW-DF2": 2.31, "RPBE": 3.2}, {"member": "HF", "note": "Its own record lists a doubt. Its layer is crowded, and the value includes that strain or its relief. ", "r²SCAN+rVV10": 2.11, "HSE06-D3(BJ)": 2.37, "rev-vdW-DF2": 1.93, "RPBE": 2.44}, {"member": "H₂O", "note": "Its own record lists a doubt. Its layer is crowded, and the value includes that strain or its relief.", "r²SCAN+rVV10": 2.34, "HSE06-D3(BJ)": 2.38, "rev-vdW-DF2": 2.17, "RPBE": 2.79, "ωB97M-V on a cluster": 2.42}], "agreement": {"margin": 0.03, "all methods but RPBE and ωB97M-V on a cluster": {"on_each_member's_sign": {"agree": 3, "disagree": 0}, "on_each_pair's_order": {"agree": 2, "disagree": 0, "too_close_to_tell": 1}}, "all methods": {"on_each_member's_sign": {"agree": 3, "disagree": 0}, "on_each_pair's_order": {"agree": 2, "disagree": 0, "too_close_to_tell": 1}}, "HSE06-D3(BJ) against r²SCAN+rVV10": {"on_each_member's_sign": {"agree": 3, "disagree": 0}, "on_each_pair's_order": {"agree": 2, "disagree": 0, "too_close_to_tell": 1}, "mean_difference": 0.103, "mean_absolute_difference_as_percent_of_the_mean_size": 4.4, "mean_absolute_difference_in_changes_between_members_as_percent_of_their_mean_size": 48.1}, "rev-vdW-DF2 against r²SCAN+rVV10": {"on_each_member's_sign": {"agree": 3, "disagree": 0}, "on_each_pair's_order": {"agree": 3, "disagree": 0}, "mean_difference": -0.223, "mean_absolute_difference_as_percent_of_the_mean_size": 9.5, "mean_absolute_difference_in_changes_between_members_as_percent_of_their_mean_size": 28.8}, "RPBE against r²SCAN+rVV10": {"on_each_member's_sign": {"agree": 3, "disagree": 0}, "on_each_pair's_order": {"agree": 3, "disagree": 0}, "mean_difference": 0.45, "mean_absolute_difference_as_percent_of_the_mean_size": 19.1, "mean_absolute_difference_in_changes_between_members_as_percent_of_their_mean_size": 46.2}}}, {"quantity": "the saddle's energy from the gas, in eV", "methods_and_checks": [{"for": ["Br₂", "Cl₂", "F₂", "HCl", "HF"], "about": "Plane-wave PAW DFT on slabs in VASP 6.6.1, with no zero-point terms. A learned potential proposed the structures, r²SCAN+rVV10 converged them, and any other method is a single point on those. Where 17 saddles from the same search were set against experiments, mostly for small molecules on silicon and metals, r²SCAN+rVV10's energy from the gas was off by 0.38 eV on average (70% of their mean size), and too low in 16. Against seven measured activation energies of eliminations from silanes, halodisilanes and germanes in the gas, r²SCAN+rVV10 with zero-point terms was off by 0.18 eV on average (8%), and missed our mark on the changes between like reactions (0.28 eV off, or about 100% of their mean size). On those molecules ωB97M-V (7%) and CCSD(T) (5%) met our marks. The highest step of one atom's removal didn't predict the measured activation energies of eight whole etches of Si and SiO₂, and missed our mark. Three of those, all by halogens or their atoms, had a stage for which no path to a stable product was found, and the other five were off by 0.8 eV on average (about 80%). These checks, and any counts of repeated searches, are from calculations in our DFT code, another code. The quickest 26 of 28 steps that were searched afresh in both codes had the same sort of outcome, though in one a search found only a part of the path. Their r²SCAN+rVV10 barriers and other energies differed by a mean 0.018 eV (under 2%), and by at most 0.05 eV but for two reaction energies (0.13 and 0.28 eV), whose searches probably found different products. The other 2 weren't compared. RPBE has no dispersion term, so can put a state that dispersion binds, as it does a large adsorbed molecule, far too high. The methods' agreement is therefore also counted without it."}, {"for": ["H₂O"], "about": "Plane-wave PAW DFT on slabs in VASP 6.6.1, with no zero-point terms. A learned potential proposed the structures, r²SCAN+rVV10 converged them, and any other method is a single point on those. Where 17 saddles from the same search were set against experiments, mostly for small molecules on silicon and metals, r²SCAN+rVV10's energy from the gas was off by 0.38 eV on average (70% of their mean size), and too low in 16. Against seven measured activation energies of eliminations from silanes, halodisilanes and germanes in the gas, r²SCAN+rVV10 with zero-point terms was off by 0.18 eV on average (8%), and missed our mark on the changes between like reactions (0.28 eV off, or about 100% of their mean size). On those molecules ωB97M-V (7%) and CCSD(T) (5%) met our marks. The highest step of one atom's removal didn't predict the measured activation energies of eight whole etches of Si and SiO₂, and missed our mark. Three of those, all by halogens or their atoms, had a stage for which no path to a stable product was found, and the other five were off by 0.8 eV on average (about 80%). These checks, and any counts of repeated searches, are from calculations in our DFT code, another code. The quickest 26 of 28 steps that were searched afresh in both codes had the same sort of outcome, though in one a search found only a part of the path. Their r²SCAN+rVV10 barriers and other energies differed by a mean 0.018 eV (under 2%), and by at most 0.05 eV but for two reaction energies (0.13 and 0.28 eV), whose searches probably found different products. The other 2 weren't compared. RPBE has no dispersion term, so can put a state that dispersion binds, as it does a large adsorbed molecule, far too high. The methods' agreement is therefore also counted without it. A value “on a cluster” is a hybrid's on the slab, corrected to the named method on a cluster that is cut from it, and so isn't independent of that hybrid's."}], "members": [{"member": "Br₂", "note": "The etchant first binds elsewhere (I80–Br81), so the path includes its moves there and back. Its layer is crowded, and the value includes that strain or its relief. In its product one of the etchant's halogens bridges two atoms."}, {"member": "Cl₂", "note": "The etchant first binds elsewhere (I74–Cl82), so the path includes its moves there and back. Its layer is crowded, and the value includes that strain or its relief."}, {"member": "F₂", "note": "No path was found. A search for the etchant's first reaction there has a record of its own. Its layer is crowded, and the value includes that strain or its relief. In its product one of the etchant's halogens bridges two atoms."}, {"member": "HCl", "note": "Its own record lists a doubt. Its layer is crowded, and the value includes that strain or its relief.", "r²SCAN+rVV10": 2.41, "HSE06-D3(BJ)": 2.4, "rev-vdW-DF2": 2.1, "RPBE": 3.19}, {"member": "HF", "note": "Its own record lists a doubt. Its layer is crowded, and the value includes that strain or its relief. ", "r²SCAN+rVV10": 1.87, "HSE06-D3(BJ)": 2.16, "rev-vdW-DF2": 1.73, "RPBE": 2.39}, {"member": "H₂O", "note": "Its own record lists a doubt. Its layer is crowded, and the value includes that strain or its relief.", "r²SCAN+rVV10": 2.15, "HSE06-D3(BJ)": 2.19, "rev-vdW-DF2": 2.01, "RPBE": 2.81, "ωB97M-V on a cluster": 2.25}], "agreement": {"margin": 0.03, "all methods but RPBE and ωB97M-V on a cluster": {"on_each_member's_sign": {"agree": 3, "disagree": 0}, "on_each_pair's_order": {"agree": 2, "disagree": 0, "too_close_to_tell": 1}}, "all methods": {"on_each_member's_sign": {"agree": 3, "disagree": 0}, "on_each_pair's_order": {"agree": 2, "disagree": 0, "too_close_to_tell": 1}}, "HSE06-D3(BJ) against r²SCAN+rVV10": {"on_each_member's_sign": {"agree": 3, "disagree": 0}, "on_each_pair's_order": {"agree": 2, "disagree": 0, "too_close_to_tell": 1}, "mean_difference": 0.107, "mean_absolute_difference_as_percent_of_the_mean_size": 5.3, "mean_absolute_difference_in_changes_between_members_as_percent_of_their_mean_size": 55.6}, "rev-vdW-DF2 against r²SCAN+rVV10": {"on_each_member's_sign": {"agree": 3, "disagree": 0}, "on_each_pair's_order": {"agree": 3, "disagree": 0}, "mean_difference": -0.197, "mean_absolute_difference_as_percent_of_the_mean_size": 9.2, "mean_absolute_difference_in_changes_between_members_as_percent_of_their_mean_size": 31.5}, "RPBE against r²SCAN+rVV10": {"on_each_member's_sign": {"agree": 3, "disagree": 0}, "on_each_pair's_order": {"agree": 3, "disagree": 0}, "mean_difference": 0.653, "mean_absolute_difference_as_percent_of_the_mean_size": 30.5, "mean_absolute_difference_in_changes_between_members_as_percent_of_their_mean_size": 48.1}}}, {"quantity": "the adsorption energy, in eV", "methods_and_checks": [{"for": ["Br₂", "Cl₂", "HCl", "HF"], "about": "Plane-wave PAW DFT on slabs in VASP 6.6.1, with no zero-point terms. A learned potential proposed the structures, r²SCAN+rVV10 converged them, and any other method is a single point on those. Where 17 saddles from the same search were set against experiments, mostly for small molecules on silicon and metals, r²SCAN+rVV10's energy from the gas was off by 0.38 eV on average (70% of their mean size), and too low in 16. Against seven measured activation energies of eliminations from silanes, halodisilanes and germanes in the gas, r²SCAN+rVV10 with zero-point terms was off by 0.18 eV on average (8%), and missed our mark on the changes between like reactions (0.28 eV off, or about 100% of their mean size). On those molecules ωB97M-V (7%) and CCSD(T) (5%) met our marks. The highest step of one atom's removal didn't predict the measured activation energies of eight whole etches of Si and SiO₂, and missed our mark. Three of those, all by halogens or their atoms, had a stage for which no path to a stable product was found, and the other five were off by 0.8 eV on average (about 80%). These checks, and any counts of repeated searches, are from calculations in our DFT code, another code. The quickest 26 of 28 steps that were searched afresh in both codes had the same sort of outcome, though in one a search found only a part of the path. Their r²SCAN+rVV10 barriers and other energies differed by a mean 0.018 eV (under 2%), and by at most 0.05 eV but for two reaction energies (0.13 and 0.28 eV), whose searches probably found different products. The other 2 weren't compared. RPBE has no dispersion term, so can put a state that dispersion binds, as it does a large adsorbed molecule, far too high. The methods' agreement is therefore also counted without it."}, {"for": ["H₂O"], "about": "Plane-wave PAW DFT on slabs in VASP 6.6.1, with no zero-point terms. A learned potential proposed the structures, r²SCAN+rVV10 converged them, and any other method is a single point on those. Where 17 saddles from the same search were set against experiments, mostly for small molecules on silicon and metals, r²SCAN+rVV10's energy from the gas was off by 0.38 eV on average (70% of their mean size), and too low in 16. Against seven measured activation energies of eliminations from silanes, halodisilanes and germanes in the gas, r²SCAN+rVV10 with zero-point terms was off by 0.18 eV on average (8%), and missed our mark on the changes between like reactions (0.28 eV off, or about 100% of their mean size). On those molecules ωB97M-V (7%) and CCSD(T) (5%) met our marks. The highest step of one atom's removal didn't predict the measured activation energies of eight whole etches of Si and SiO₂, and missed our mark. Three of those, all by halogens or their atoms, had a stage for which no path to a stable product was found, and the other five were off by 0.8 eV on average (about 80%). These checks, and any counts of repeated searches, are from calculations in our DFT code, another code. The quickest 26 of 28 steps that were searched afresh in both codes had the same sort of outcome, though in one a search found only a part of the path. Their r²SCAN+rVV10 barriers and other energies differed by a mean 0.018 eV (under 2%), and by at most 0.05 eV but for two reaction energies (0.13 and 0.28 eV), whose searches probably found different products. The other 2 weren't compared. RPBE has no dispersion term, so can put a state that dispersion binds, as it does a large adsorbed molecule, far too high. The methods' agreement is therefore also counted without it. A value “on a cluster” is a hybrid's on the slab, corrected to the named method on a cluster that is cut from it, and so isn't independent of that hybrid's."}], "members": [{"member": "Br₂", "note": "Its own record lists a doubt. Its layer is crowded, and the value includes that strain or its relief. In its product one of the etchant's halogens bridges two atoms.", "r²SCAN+rVV10": -0.31, "HSE06-D3(BJ)": -0.35, "rev-vdW-DF2": -0.36, "RPBE": 0.03}, {"member": "Cl₂", "note": "Its own record lists a doubt. Its layer is crowded, and the value includes that strain or its relief.", "r²SCAN+rVV10": -0.24, "HSE06-D3(BJ)": -0.23, "rev-vdW-DF2": -0.27, "RPBE": 0.06}, {"member": "HCl", "note": "Its own record lists a doubt. Its layer is crowded, and the value includes that strain or its relief.", "r²SCAN+rVV10": -0.22, "HSE06-D3(BJ)": -0.24, "rev-vdW-DF2": -0.21, "RPBE": 0.0}, {"member": "HF", "note": "Its own record lists a doubt. Its layer is crowded, and the value includes that strain or its relief.", "r²SCAN+rVV10": -0.24, "HSE06-D3(BJ)": -0.21, "rev-vdW-DF2": -0.21, "RPBE": -0.06}, {"member": "H₂O", "note": "Its own record lists a doubt. Its layer is crowded, and the value includes that strain or its relief.", "r²SCAN+rVV10": -0.2, "HSE06-D3(BJ)": -0.19, "rev-vdW-DF2": -0.16, "RPBE": 0.02, "ωB97M-V on a cluster": -0.17}], "agreement": {"margin": 0.03, "all methods but RPBE and ωB97M-V on a cluster": {"on_each_member's_sign": {"agree": 5, "disagree": 0}, "on_each_pair's_order": {"agree": 5, "disagree": 0, "too_close_to_tell": 5}}, "all methods": {"on_each_member's_sign": {"agree": 1, "disagree": 1, "too_close_to_tell": 3}, "on_each_pair's_order": {"agree": 0, "disagree": 4, "too_close_to_tell": 6}}, "HSE06-D3(BJ) against r²SCAN+rVV10": {"on_each_member's_sign": {"agree": 5, "disagree": 0}, "on_each_pair's_order": {"agree": 5, "disagree": 0, "too_close_to_tell": 5}, "mean_difference": -0.002, "mean_absolute_difference_as_percent_of_the_mean_size": 9.1, "mean_absolute_difference_in_changes_between_members_as_percent_of_their_mean_size": 70.8}, "rev-vdW-DF2 against r²SCAN+rVV10": {"on_each_member's_sign": {"agree": 5, "disagree": 0}, "on_each_pair's_order": {"agree": 6, "disagree": 0, "too_close_to_tell": 4}, "mean_difference": 0.0, "mean_absolute_difference_as_percent_of_the_mean_size": 13.2, "mean_absolute_difference_in_changes_between_members_as_percent_of_their_mean_size": 100.0}, "RPBE against r²SCAN+rVV10": {"on_each_member's_sign": {"agree": 1, "disagree": 1, "too_close_to_tell": 3}, "on_each_pair's_order": {"agree": 1, "disagree": 2, "too_close_to_tell": 7}, "mean_difference": 0.252, "mean_absolute_difference_as_percent_of_the_mean_size": 104.1, "mean_absolute_difference_in_changes_between_members_as_percent_of_their_mean_size": 166.7}}}, {"quantity": "the reaction energy, in eV", "methods_and_checks": [{"for": ["Br₂", "Cl₂", "F₂", "HCl", "HF"], "about": "Plane-wave PAW DFT on slabs in VASP 6.6.1, with no zero-point terms. A learned potential proposed the structures, r²SCAN+rVV10 converged them, and any other method is a single point on those. Where 17 saddles from the same search were set against experiments, mostly for small molecules on silicon and metals, r²SCAN+rVV10's energy from the gas was off by 0.38 eV on average (70% of their mean size), and too low in 16. Against seven measured activation energies of eliminations from silanes, halodisilanes and germanes in the gas, r²SCAN+rVV10 with zero-point terms was off by 0.18 eV on average (8%), and missed our mark on the changes between like reactions (0.28 eV off, or about 100% of their mean size). On those molecules ωB97M-V (7%) and CCSD(T) (5%) met our marks. The highest step of one atom's removal didn't predict the measured activation energies of eight whole etches of Si and SiO₂, and missed our mark. Three of those, all by halogens or their atoms, had a stage for which no path to a stable product was found, and the other five were off by 0.8 eV on average (about 80%). These checks, and any counts of repeated searches, are from calculations in our DFT code, another code. The quickest 26 of 28 steps that were searched afresh in both codes had the same sort of outcome, though in one a search found only a part of the path. Their r²SCAN+rVV10 barriers and other energies differed by a mean 0.018 eV (under 2%), and by at most 0.05 eV but for two reaction energies (0.13 and 0.28 eV), whose searches probably found different products. The other 2 weren't compared. RPBE has no dispersion term, so can put a state that dispersion binds, as it does a large adsorbed molecule, far too high. The methods' agreement is therefore also counted without it."}, {"for": ["H₂O"], "about": "Plane-wave PAW DFT on slabs in VASP 6.6.1, with no zero-point terms. A learned potential proposed the structures, r²SCAN+rVV10 converged them, and any other method is a single point on those. Where 17 saddles from the same search were set against experiments, mostly for small molecules on silicon and metals, r²SCAN+rVV10's energy from the gas was off by 0.38 eV on average (70% of their mean size), and too low in 16. Against seven measured activation energies of eliminations from silanes, halodisilanes and germanes in the gas, r²SCAN+rVV10 with zero-point terms was off by 0.18 eV on average (8%), and missed our mark on the changes between like reactions (0.28 eV off, or about 100% of their mean size). On those molecules ωB97M-V (7%) and CCSD(T) (5%) met our marks. The highest step of one atom's removal didn't predict the measured activation energies of eight whole etches of Si and SiO₂, and missed our mark. Three of those, all by halogens or their atoms, had a stage for which no path to a stable product was found, and the other five were off by 0.8 eV on average (about 80%). These checks, and any counts of repeated searches, are from calculations in our DFT code, another code. The quickest 26 of 28 steps that were searched afresh in both codes had the same sort of outcome, though in one a search found only a part of the path. Their r²SCAN+rVV10 barriers and other energies differed by a mean 0.018 eV (under 2%), and by at most 0.05 eV but for two reaction energies (0.13 and 0.28 eV), whose searches probably found different products. The other 2 weren't compared. RPBE has no dispersion term, so can put a state that dispersion binds, as it does a large adsorbed molecule, far too high. The methods' agreement is therefore also counted without it. A value “on a cluster” is a hybrid's on the slab, corrected to the named method on a cluster that is cut from it, and so isn't independent of that hybrid's."}], "members": [{"member": "Br₂", "note": "Its own record lists a doubt. Its layer is crowded, and the value includes that strain or its relief. It's to the lowest product found. The path's own is +1.57 eV in r²SCAN+rVV10. In the lowest product Br81 bridges Si49 and Si52, which the equation doesn't show. In the lowest product one of the etchant's atoms bridges two others. ", "r²SCAN+rVV10": 1.09, "HSE06-D3(BJ)": 0.72, "rev-vdW-DF2": 0.76, "RPBE": 2.42}, {"member": "Cl₂", "note": "Its own record lists a doubt. Its layer is crowded, and the value includes that strain or its relief. It's to the lowest product found. The path's own is +0.37 eV in r²SCAN+rVV10. In the lowest product one of the etchant's atoms bridges two others.", "r²SCAN+rVV10": -0.27, "HSE06-D3(BJ)": -0.41, "rev-vdW-DF2": -0.44, "RPBE": 1.01}, {"member": "F₂", "note": "Its own record lists a doubt. A search for the etchant's first reaction there has a record of its own. Its layer is crowded, and the value includes that strain or its relief. It's to the lowest product found. The first search's product gives -6.02 eV in r²SCAN+rVV10.", "r²SCAN+rVV10": -7.01, "HSE06-D3(BJ)": -6.74, "rev-vdW-DF2": -6.61, "RPBE": -5.74}, {"member": "HCl", "note": "Its own record lists a doubt. Its layer is crowded, and the value includes that strain or its relief. It's to the lowest product found. The path's own is +1.15 eV in r²SCAN+rVV10. ", "r²SCAN+rVV10": 0.76, "HSE06-D3(BJ)": 0.65, "rev-vdW-DF2": 0.66, "RPBE": 1.55}, {"member": "HF", "note": "Its own record lists a doubt. Its layer is crowded, and the value includes that strain or its relief. It's to the lowest product found. The path's own is +0.21 eV in r²SCAN+rVV10. ", "r²SCAN+rVV10": -0.65, "HSE06-D3(BJ)": -0.46, "rev-vdW-DF2": -0.53, "RPBE": 0.04}, {"member": "H₂O", "note": "Its own record lists a doubt. Its layer is crowded, and the value includes that strain or its relief. It's to the lowest product found. The path's own is +0.66 eV in r²SCAN+rVV10. ", "r²SCAN+rVV10": -0.15, "HSE06-D3(BJ)": -0.06, "rev-vdW-DF2": -0.08, "RPBE": 0.63}], "agreement": {"margin": 0.03, "all methods but RPBE": {"on_each_member's_sign": {"agree": 6, "disagree": 0}, "on_each_pair's_order": {"agree": 15, "disagree": 0}}, "all methods": {"on_each_member's_sign": {"agree": 3, "disagree": 3}, "on_each_pair's_order": {"agree": 14, "disagree": 1}}, "HSE06-D3(BJ) against r²SCAN+rVV10": {"on_each_member's_sign": {"agree": 6, "disagree": 0}, "on_each_pair's_order": {"agree": 15, "disagree": 0}, "mean_difference": -0.0117, "mean_absolute_difference_as_percent_of_the_mean_size": 11.8, "mean_absolute_difference_in_changes_between_members_as_percent_of_their_mean_size": 9.8}, "rev-vdW-DF2 against r²SCAN+rVV10": {"on_each_member's_sign": {"agree": 6, "disagree": 0}, "on_each_pair's_order": {"agree": 15, "disagree": 0}, "mean_difference": -0.00167, "mean_absolute_difference_as_percent_of_the_mean_size": 12.0, "mean_absolute_difference_in_changes_between_members_as_percent_of_their_mean_size": 10.5}, "RPBE against r²SCAN+rVV10": {"on_each_member's_sign": {"agree": 3, "disagree": 3}, "on_each_pair's_order": {"agree": 14, "disagree": 1}, "mean_difference": 1.02, "mean_absolute_difference_as_percent_of_the_mean_size": 61.8, "mean_absolute_difference_in_changes_between_members_as_percent_of_their_mean_size": 11.5}}}]}